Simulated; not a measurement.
{"formula": "Sb3O4Cl", "space_group": "P2/c", "property": "Seebeck coefficient against doping and temperature", "of": {"carriers": "holes"}, "method": {"name": "Boltzmann equation at a constant relaxation time, on HSE06's bands with spin–orbit coupling, as our own script fitted them to its levels and r²SCAN's", "program": "The DFT code and BoltzTraP2 26.3.1", "known_error": "In our only tests with gaps over 1 eV in r²SCAN, on three oxides and TiCoSb, whose gaps reach 2.2 eV, it fell short of all 14 measured coefficients, typically by a third. Our checks add no k-points between the lines that a note describes, so a value can occasionally be off by several times what they show, above all where many bands cross near an edge, as in a supercell."}, "notes": ["Each mass is that of one parabolic band with as many holes and the same conductivity or Seebeck coefficient.", "The values without an axis are for grains of all orientations side by side. In so low a symmetry the axes are the conductivity's principal ones, which are found anew at each doping and temperature.", "While one sign of carrier conducts, the coefficient depends on how the relaxation time changes with energy, and not on its length. The second set of values has scattering in proportion to the density of states, which in doped crystals missed measurements by more, nearly always falling short, and sometimes had the wrong sign.", "Doping only moves the Fermi level in the static crystal's bands, which is crude at 10²¹ per cm³. Phonon drag and polarons are left out, and whether the crystal can be so doped or so heated isn't calculated.", "The remaining notes are on the crystal's structure and ground state.", "The gap in r²SCAN is typically 20 to 30% too narrow, by our tests."], "caution": "Some of these results are doubtful; see the notes after them.", "values": {"net_doping_per_cm3": [1e+18, 1e+19, 1e+20, 1e+21], "seebeck_coefficient_microvolt_per_K": {"300 K": [694, 495, 298, 114], "600 K": [759, 561, 363, 166], "900 K": [789, 591, 392, 193]}, "seebeck_coefficient_with_scattering_by_density_of_states_microvolt_per_K": {"300 K": [670, 472, 277, 101], "600 K": [741, 542, 344, 150], "900 K": [773, 574, 376, 178]}, "seebeck_coefficient_by_axis_microvolt_per_K": {"best conducting": {"300 K": [701, 502, 305, 117], "600 K": [763, 565, 367, 169], "900 K": [792, 594, 395, 196]}, "second": {"300 K": [686, 488, 291, 110], "600 K": [753, 555, 357, 162], "900 K": [784, 585, 387, 188]}, "third": {"300 K": [694, 496, 299, 115], "600 K": [762, 564, 365, 170], "900 K": [794, 595, 397, 198]}}, "conductivity_over_relaxation_time_1e18_per_ohm_m_s": {"300 K": [0.011, 0.11, 1.1, 10], "600 K": [0.01, 0.1, 1.0, 9.9], "900 K": [0.0093, 0.093, 0.93, 8.9]}, "conductivity_over_relaxation_time_by_axis_1e18_per_ohm_m_s": {"best conducting": {"300 K": [0.014, 0.14, 1.4, 14], "600 K": [0.014, 0.14, 1.4, 14], "900 K": [0.013, 0.13, 1.3, 12]}, "second": {"300 K": [0.014, 0.14, 1.3, 12], "600 K": [0.012, 0.12, 1.2, 11], "900 K": [0.011, 0.11, 1.1, 10]}, "third": {"300 K": [0.0049, 0.049, 0.49, 4.8], "600 K": [0.0047, 0.047, 0.47, 4.6], "900 K": [0.0044, 0.044, 0.43, 4.2]}}, "fermi_level_below_the_valence_band_top_eV": {"300 K": [-0.15, -0.09, -0.03, 0.06], "600 K": [-0.34, -0.22, -0.1, 0.04], "900 K": [-0.56, -0.38, -0.2, 0.0]}, "conductivity_mass_in_electron_masses": {"300 K": [2.6, 2.6, 2.6, 2.7], "600 K": [2.8, 2.8, 2.8, 2.9], "900 K": [3.0, 3.0, 3.0, 3.2]}, "seebeck_mass_in_electron_masses": {"300 K": [4.7, 4.7, 4.7, 4.2], "600 K": [3.9, 3.9, 3.9, 3.6], "900 K": [3.3, 3.3, 3.3, 3.0]}, "highest_power_factor_over_relaxation_time_1e10_W_per_m_K2_s": {"300 K": 15, "600 K": 27, "900 K": 33}, "doping_at_that_power_factor_per_cm3": {"300 K": 6e+20, "600 K": 9e+20, "900 K": 1e+21}, "seebeck_coefficient_at_that_power_factor_microvolt_per_K": {"300 K": 157, "600 K": 173, "900 K": 193}, "gap_of_these_bands_eV": 3.88}, "structure": {"cell": {"a": 9.817, "b": 5.32, "c": 5.643, "beta": 95.22}, "sites": [["Sb", "2e", 0, 0.1796, 0.25], ["Sb", "4g", 0.2931, 0.2939, 0.6995], ["O", "4g", 0.1162, 0.0847, 0.6032], ["O", "4g", 0.2099, 0.4736, 0.9544], ["Cl", "2f", 0.5, 0.2979, 0.25]], "relaxed_in": "r²SCAN", "starting_structure": "a calculated one from the Materials Project"}, "ground_state": {"method": "r²SCAN", "program": "dft", "energy_above_hull_meV_per_atom": 4, "magnetic_order": "none"}, "notes_on_the_results": {"notes": ["The bands are r²SCAN's, corrected by a fit to HSE06's own levels at 38 k-points. Near the edges the fit misses a point that is left out of it by about 7 meV, on average.", "The bands have a gap of 3.88 eV, against a gap of 3.19 eV in r²SCAN with spin–orbit coupling.", "Within 0.3 eV of their top, the valence bands have maxima at a point near k = (0.39, 0.5, −0.39) (2 valleys), at the zone-boundary point k = (0.5, 0.5, 0) (one valley) and at the zone-boundary point k = (0.5, 0, 0) (one valley, 0.25 eV lower). Here k is in the reciprocal axes of the conventional cell. Valleys with a barrier of under 15 meV between them count as one. Where two bands cross, the interpolation can make the crossing look like a valley.", "The sums count the calculated bands' states within 1.2 eV of the band edges, with BoltzTraP2's limit on the Fermi function's argument (fd._FD_XMAX) set to 60. For the second set, our script finds the mean squared velocity at each energy in bins of 0.005 meV, on up to eight randomly shifted k-meshes.", "BoltzTraP2 interpolated the bands from 675 k-points that symmetry leaves distinct, and misses further points near the edges by about 1 meV. The crystal's lattice planes lie up to 9.8 Å apart, so each k-point near a band edge was put on a line of 12 across the zone, at right angles to those planes. As a check, the sums were repeated with lines of half as many, and with a Fourier series that is smoother from one line to the next, each time with other random shifts. That changes the given tables of Seebeck coefficients and conductivities by 2% or less, with a coefficient's size taken as at least 86 μV/K and at most 500.", "The highest power factor is sought among the dopings of 10¹⁷ to 10²¹ per cm³ that give the coefficient the carriers' own sign, and leave the Fermi level within 0.5 eV of the gap. At 900 K it is still rising at one of those limits."]}, "run_times": {"this_property": ["r²SCAN+SOC single point with band energies, 8 runs (16 atoms, 36 k-points): from 10 s (bands at 8 k-points) to 40 s (bands at 76 k-points) on 16 vCPUs (AMD EPYC), summing to 3.1 min.", "Gaussian-process model of a hybrid's correction to the bands, 3 runs: 1 to 2 s each on 4 vCPUs (Intel Xeon), summing to 5 s.", "HSE06+SOC single point with band energies, 3 runs (16 atoms, 18 k-points, light settings): from 48 s (bands at 9 k-points) to 51 s (bands at 12 k-points) on 32 vCPUs (AMD EPYC), summing to 2.5 min.", "r²SCAN+SOC single point with band energies, 5 runs (16 atoms, 36 k-points): from 40 s (bands at 83 k-points) to 3.1 min (bands at 82 k-points) on 16 vCPUs (Intel Xeon), summing to 8.2 min.", "BoltzTraP2, band interpolation and Boltzmann transport, 3 runs (16 atoms, 12 bands): from 16 s (381 irreducible k-points) to 20 s (675 irreducible k-points) on 4 vCPUs (AMD EPYC), summing to 52 s.", "BoltzTraP2, band interpolation and search for valleys (16 atoms, 12 bands, 269 irreducible k-points): 3 s on 4 vCPUs (AMD EPYC).", "Together these used 4.4 vCPU-hours."]}}